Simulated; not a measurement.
{"formula": "AgZnInSe3", "space_group": "Cm", "property": "point defect", "of": {"defect": "In on Zn's site"}, "method": {"name": "HSE06 supercell at one k-point, with the atoms held where r²SCAN+rVV10 left them after a search in PBEsol, and corrected for its size", "program": "VASP 6.6.1, with our DFT code for the band gap and the permittivities, and pydefect 0.10.1 for the correction", "known_error": "This sort of defect wasn't checked systematically, but donors' levels deeper than 0.1 eV were 0.3 eV from measured ones on average, and anion vacancies' 0.5 eV."}, "notes": ["Charges from +1 to −1 were calculated, in a supercell of 48 atoms whose images lie 10.2 Å apart. There, at one mean-value k-point, away from Γ, VASP relaxed twelve defect structures with PBEsol, and then, with r²SCAN+rVV10, the best at each charge that the defect held. A relaxation stops, often at its first step in the second functional, once it is predicted to gain under 4 meV more in the first or 8 meV in the second, and that gain is counted. One that runs out of steps may have up to 50 meV left. The size correction (after Kumagai and Oba) uses a static permittivity of 9.7 to 10.5 by axis, from our DFT code's perturbation theory with r²SCAN. That functional gives this crystal a direct gap of only 0.42 eV, so the permittivity is a rough one, from a coarse k-mesh that avoids the points of high symmetry.", "Only the nearest neighbours are listed, so longer bonds may be left out.", "A shallow level's depth isn't the hybrid's own, since the model takes its mass and permittivity from the study in r²SCAN.", "The remaining notes are on the crystal's structure and ground state.", "r²SCAN+rVV10 puts Cu's and Ag's filled d levels too high, so such a compound's gap is typically 0.6 to 1.1 eV too narrow, and can close."], "structure": {"cell": {"a": 13.861, "b": 4.132, "c": 5.985, "beta": 115.6}, "sites": [["Ag", "2a", 0, 0, 0], ["Zn", "2a", 0.3405, 0, 0.3465], ["In", "2a", 0.6696, 0, 0.6629], ["Se", "2a", 0.1792, 0, 0.9424], ["Se", "2a", 0.496, 0, 0.2661], ["Se", "2a", 0.8344, 0, 0.5642]], "relaxed_in": "r²SCAN+rVV10", "starting_structure": "a calculated one, made by putting other elements into a structure from the Materials Project or the Crystallography Open Database and relaxing it with the learned potential PET-OMat"}, "values": {"host_band_gap_eV": 0.95, "stable_charges": [1, 0], "transition_levels": [{"charges": "+1/0", "above_valence_band_eV": 0.94, "below_conduction_band_eV": 0.01, "kind": "shallow donor"}]}, "ground_state": {"method": "r²SCAN+rVV10", "program": "our DFT code", "energy_above_hull_meV_per_atom": 18, "magnetic_order": "none"}, "notes_on_the_results": {"notes": ["VASP then ran HSE06 on two of the defect's structures and on the perfect cell, with the atoms held. Those are the states that were stable in r²SCAN or might become so, and the hybrid hasn't tested any other charge. The valence-band top is the perfect cell's highest level, moved by r²SCAN's step from its k-point to the true top, and the gap of 1.0 eV is HSE06's by our DFT code.", "As the Fermi level rises through the gap, the defect's charge goes from +1 to 0. (+1/0) is shallow: no deeper state of its electron was found, and a hydrogen-like model with a calculated band mass of 0.1 free-electron masses binds it by roughly 0.014 eV. No negative state was found to be stable in the gap.", "Counting from the valence-band top, the study from r²SCAN+rVV10's energies, in the same gap, has (+1/0) shallow, about 0.014 eV from the conduction-band bottom by a hydrogen-like model.", "At a charge of +1, it has 4 Se at 2.55 to 2.62 Å, where Zn had 4 Se at 2.40 to 2.48 Å."]}, "run_times": {"this_property": ["Our DFT code, r²SCAN single point, 2 runs (6 atoms): 14 s (64 k-points) and 22 s (243 k-points) on 4 vCPUs (AMD EPYC).", "Our DFT code, r²SCAN single point with band energies (6 atoms, 144 k-points, bands at 283 k-points): 15 s on 16 vCPUs (AMD EPYC).", "Our DFT code, r²SCAN single point with band energies, 2 runs (6 atoms): 9 s (135 k-points, bands at 4 k-points) and 14 s (144 k-points, bands at 10 k-points) on 4 vCPUs (AMD EPYC).", "Our DFT code, HSE06 single point with band energies (6 atoms, 135 k-points, bands at 1 k-point): 85 s on 16 vCPUs (AMD EPYC).", "Our DFT code, HSE06 single point (6 atoms, 135 k-points): 72 s on 16 vCPUs (AMD EPYC).", "Our DFT code, r²SCAN DFPT permittivity and Born charges with their ground state (6 atoms, 48 k-points): 2.8 min on 4 vCPUs (AMD EPYC).", "Our DFT code, r²SCAN DFPT Γ-point phonons with their ground state (6 atoms, 48 k-points): 4.2 min on 16 vCPUs (AMD EPYC).", "pydefect, finite-size charge corrections, 16 runs: 2 to 3 s each on 4 vCPUs, summing to 34 s.", "Its runs, timed or not, include those on the perfect crystal, and the semilocal search for the defect's structures."]}}